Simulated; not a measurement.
{"formula": "Nb3Se5Cl7", "space_group": "P2_1/m", "property": "relaxed structure and ground state", "method": {"name": "r²SCAN", "program": "ABINIT 10.8.3", "in_general": "The crystal is relaxed with density functional theory in ABINIT, a plane-wave PAW code, using r²SCAN, a meta-GGA functional, with spin. DFT starts from a learned potential's guess (PET-MAD or PET-OMat) where that lies near the starting structure, and from the starting structure too where the guess goes far. A few collinear magnetic orders are tried wherever a moment survives, and the relaxation keeps the starting symmetry unless such an order lowers it. All this is at 0 K, for perfectly ordered crystals, without zero-point energy, spin–orbit coupling, a Hubbard U or long-range dispersion forces. ABINIT's PAW files are the JTH set, which was made with PBE."}, "values": {"volume_Å3_per_atom": 26.93, "density_g_per_cm3": 3.79, "formation_energy_eV_per_atom": -1.206, "band_gap_eV": 1.35, "least_direct_gap_eV": 1.37, "magnetic_order": "none"}, "structure": {"cell": {"a": 8.069, "b": 12.709, "c": 8.299, "beta": 108.28}, "sites": [["Nb", "2e", 0.0994, 0.25, 0.023], ["Nb", "4f", 0.4752, 0.1093, 0.4413], ["Se", "2e", 0.0728, 0.25, 0.7423], ["Se", "4f", 0.2232, 0.5304, 0.3787], ["Se", "4f", 0.33, 0.0259, 0.6549], ["Cl", "2e", 0.222, 0.25, 0.3773], ["Cl", "2e", 0.5584, 0.25, 0.6803], ["Cl", "2e", 0.6584, 0.25, 0.3532], ["Cl", "4f", 0.0916, 0.6181, 0.9548], ["Cl", "4f", 0.3435, 0.117, 0.1054]], "relaxed_in": "r²SCAN", "starting_structure": "a measured one from the Crystallography Open Database", "before_relaxation": {"space_group": "P2_1/m", "cell": {"a": 7.599, "b": 12.675, "c": 8.051, "beta": 106.27}, "sites": [["Nb", "2e", 0.0939, 0.25, 0.0223], ["Nb", "4f", 0.4767, 0.11, 0.4392], ["Se", "2e", 0.0697, 0.25, 0.7369], ["Se", "4f", 0.213, 0.5303, 0.3756], ["Se", "4f", 0.315, 0.0265, 0.657], ["Cl", "2e", 0.2108, 0.25, 0.375], ["Cl", "2e", 0.5545, 0.25, 0.6819], ["Cl", "2e", 0.6762, 0.25, 0.3532], ["Cl", "4f", 0.1094, 0.6164, 0.9596], ["Cl", "4f", 0.354, 0.1182, 0.0983]]}}, "measured": ["Measured at an unlisted temperature: a = 7.599 Å, b = 12.675 Å, c = 8.051 Å and β = 106.27° (Rijnsdorp and Jellinek, Journal of Solid State Chemistry 28, 149, 1979; COD 1525157). The relaxed volume is 8.6% larger. In the measured cell, the relaxed fractional coordinates put every atom within 0.14 Å of its measured place."], "notes_on_the_results": {"notes": ["Relaxed Nb₃Se₅Cl₇: space group P2_1/m, 30 atoms in the primitive cell, 26.93 Å³ per atom, 3.79 g/cm³", "Neighbours: Nb1 has 1 Se at 2.27 Å and 5 Cl (2 at 2.32, 2 at 2.52 and 1 at 2.79 Å) [NbSeCl₅ octahedron, uneven bonds, angles 74 to 103°]. Nb2 has 4 Cl at 2.57 to 2.66 Å, 4 Se (2 at 2.62 and 2 at 2.63 Å) and 1 Nb at 2.93 Å. Se1 has 1 Nb at 2.27 Å. Se2 and Se3 have 1 Se at 2.30 Å and 2 Nb at 2.62 to 2.63 Å. Cl1 has 3 Nb (2 at 2.64 and 1 at 2.79 Å). Cl2, Cl3 and Cl5 have 2 Nb at 2.52 to 2.66 Å (87 to 109° apart). Cl4 has 1 Nb at 2.32 Å.", "The strongest bonds, judged by their lengths, form chains, and the shortest contact between those is Se–Cl at 3.52 Å.", "Formation energy: −1.206 eV per atom, from bcc Nb (space group Im-3m), trigonal Se (space group P3_121) and Cl₂ molecules.", "Magnetism: no moments survive from a start with parallel spins.", "Band gap (r²SCAN): 1.35 eV, indirect, from the zone-boundary point k = (0.5, 0, 0) to the zone-boundary point k = (0, 0, 0.5). The least direct gap is 1.37 eV, at the zone-boundary point k = (0.5, 0, 0). Here k is in the reciprocal axes of the conventional cell."]}, "run_times": {"this_calculation": ["ABINIT, r²SCAN single point (30 atoms, 8 k-points, spin-polarised, light settings): 21 min on 16 vCPUs (AMD EPYC).", "The learned potential PET-OMat, finite-difference Hessian to precondition DFT's relaxation, 2 runs (30 atoms): 10 to 11 s each on 4 vCPUs (Intel Xeon).", "ABINIT, r²SCAN relaxation, 2 runs (30 atoms): 1.8 h (32 k-points, 3 steps) and 3.0 h (8 k-points, 10 steps) on 16 vCPUs (AMD EPYC).", "ABINIT, r²SCAN single point with band energies (30 atoms, 12 k-points, bands at 165 k-points): 1.7 h on 16 vCPUs (AMD EPYC).", "Together these used 110 vCPU-hours."]}}